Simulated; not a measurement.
{"material": "amorphous SiO₂/largely crystalline HfO₂ with an oxide layer of 50% B and 50% Y", "family": "dipole layers between amorphous silica and largely crystalline hafnia", "design": {"dopant": "B", "codopant": "Y", "share": 50}, "added_cations_1e14_per_cm2": {"B": 3.63, "Y": 3.63}, "method": "Learned potentials made this structure. NEP89 quenched the two films, and PET-MAD relaxed them, and then, with every mass set to 25 u, melted the middle of the stack at 5000 K, held it at 3200 K for 4.5 ps, cooled it to 1400 K in 9 ps and then to 100 K, and relaxed it. r²SCAN at 500 eV (PAW, Γ point, dipole correction) then relaxed it for up to 12 steps, towards 0.12 eV/Å. Atoms tagged 0 stayed where the potentials put them, and those tagged 2 moved as one body. The undoped stacks' and crystalline oxides' values were calculated beforehand in the DFT code, with the same PAW files. A threshold shift is the vacuum step of a blank, which is the same stack with a layer of HfO₂, less this stack's.", "check_against_measurements": "This method missed its check: for six elements, differences between mean shifts were 0.32 V off, where 0.25 was allowed and predicting no change gives 0.44. That supports a large change's direction, and not its size. The other quantities are unchecked. No measured shift was compared for B. Measured with Y alone, in other stacks: −0.14 V for 0.1 nm of its oxide, and −0.22 V for 0.7 nm (Zheng et al., IEEE Transactions on Electron Devices, 2022).", "limits": "There is no silicon channel, gate metal or fixed charge, and the layer was put at the interface by hand. The potentials have no explicit long-range electrostatics. PET-MAD's energies favour large dipoles more than r²SCAN's do, so it probably exaggerates differences between layers. The slab's free faces can set its gap. The melt's height is fixed by an assumed volume for each oxide, which the added thickness mostly repeats.", "note": "This is one small glass. Its step scatters from glass to glass by 0.6 to 1.2 V, depending on the layer, so only the mean of many is a prediction. A state's shares are as the DFT code divides it among the atoms, and another division would give other shares.", "zero_of_the_shifts": "The blank only adds HfO₂ to HfO₂, which should shift nothing, yet its vacuum step lies 0.26 ± 0.05 V from that of the stack with no layer, for an unknown cause. So the zero of these shifts is unsure by about that much, and those from the blank were mostly more negative than the measured ones. This layer's mean shift is negative from the blank and positive from the stack with no layer, so the calculation doesn't show which way it moves a threshold.", "threshold_shift_of_all_cells_V": {"mean": -0.194, "standard_error": 0.08, "cells": 128, "mean_from_the_stack_with_no_layer": 0.071}, "r2SCAN": {"vacuum_step_hafnia_less_silica_eV": -1.377, "slab_gap_eV": 4.183, "highest_filled_state_shares": {"O": 0.96, "Si": 0.01, "Hf": 0.03, "Y": 0.01, "B": 0.0}, "lowest_empty_state_shares": {"O": 0.4, "Si": 0.0, "Hf": 0.6, "Y": 0.0, "B": 0.0}, "threshold_shift_V": -0.011, "largest_force_left_eV_per_angstrom": 0.11, "dopants": {"B": {"effective_coordination_number": 2.94, "oxygen_bond_angstrom": 1.372, "share_of_its_oxygens_on_Si": 0.33, "share_of_its_oxygens_on_Hf": 0.33}, "Y": {"effective_coordination_number": 5.07, "oxygen_bond_angstrom": 2.267, "share_of_its_oxygens_on_Si": 0.33, "share_of_its_oxygens_on_Hf": 0.44}}, "Si_O_Si_bridges": 43, "oxygens_on_one_Si": 10, "O_O_bonds": 0}, "structure_from_the_learned_potentials": {"cell_angstrom": [10.5, 10.5, 29.0], "elements": "O O O Si O O Si Si O O O O O O Si O O Si Si O O O Si O O Si Si Si Si O O O Si Si O O O O O O O O O Si O Si O O O O O O Si Si Si O Si O Si O Si O O Si O Si Si O O O O O O O Hf O O O Hf O O O Hf O O O O Hf Hf Hf O Hf Hf Hf O Hf Hf O Hf O Hf Hf O O O Hf Hf O O O O O Hf O O O Hf O O O Hf Hf O Hf O Hf Hf O O O O O O O O O Hf O O O O O O O O O Y B O O O O B B Y O O O Y Y B O O O", "tags": "00101011101100111000011000001111010101111000110011001100011111110000110021212221121112122211212111211121221221111212221222212111111222112222121211111111111111111111", "positions_angstrom": [[1.993, 1.491, 8.921], [4.124, 2.274, 7.524], [2.336, 0.156, 12.297], [9.264, 4.665, 6.0], [8.903, 8.846, 9.965], [5.684, 2.677, 5.493], [5.003, 9.066, 9.381], [3.616, 4.56, 11.067], [8.248, 0.845, 10.327], [8.797, 4.752, 7.554], [7.97, 8.468, 12.33], [0.688, 5.613, 9.536], [2.145, 7.383, 7.984], [10.11, 0.345, 8.676], [5.956, 6.076, 9.775], [9.179, 8.515, 14.594], [3.402, 3.56, 9.816], [0.971, 0.713, 7.914], [4.201, 2.12, 5.918], [4.209, 0.537, 5.556], [8.827, 8.846, 6.01], [3.219, 3.678, 12.418], [8.728, 10.288, 9.241], [0.707, 1.694, 6.631], [6.186, 9.282, 5.989], [2.077, 8.446, 6.752], [9.853, 7.606, 6.319], [4.667, 9.713, 6.377], [6.106, 1.817, 13.044], [2.632, 3.492, 14.684], [7.215, 6.775, 10.534], [6.584, 4.906, 8.831], [0.854, 7.152, 8.949], [10.089, 5.669, 13.71], [7.365, 2.613, 7.624], [5.079, 5.264, 10.926], [4.688, 10.034, 7.966], [3.964, 9.602, 10.532], [0.524, 6.655, 14.612], [1.004, 7.77, 10.467], [6.492, 0.578, 14.029], [10.065, 7.369, 7.946], [2.804, 2.816, 5.345], [7.881, 3.848, 8.541], [4.888, 1.192, 12.056], [8.607, 2.216, 11.115], [1.689, 9.894, 7.356], [1.978, 3.761, 7.622], [8.515, 6.144, 13.734], [5.077, 7.379, 9.145], [3.549, 8.567, 6.076], [7.71, 10.076, 8.013], [3.966, 10.338, 12.014], [1.095, 6.197, 11.007], [2.926, 2.761, 8.491], [8.186, 3.61, 5.327], [1.425, 3.113, 6.237], [6.405, 9.272, 10.207], [7.978, 7.759, 13.778], [10.023, 2.24, 11.866], [7.607, 8.328, 10.775], [10.242, 4.137, 14.198], [7.363, 2.355, 12.139], [0.281, 8.293, 14.814], [9.304, 6.249, 5.583], [7.235, 2.443, 6.001], [7.643, 9.903, 6.402], [7.726, 0.898, 5.711], [8.515, 3.39, 9.942], [2.626, 5.821, 11.247], [0.268, 4.088, 5.666], [0.856, 7.983, 5.768], [8.298, 4.845, 23.621], [6.816, 9.092, 16.512], [1.754, 3.092, 23.245], [2.113, 0.377, 18.084], [8.295, 1.345, 23.616], [0.282, 10.093, 21.859], [9.668, 8.342, 22.146], [3.926, 1.435, 19.978], [6.496, 7.598, 14.332], [0.28, 3.094, 21.858], [5.421, 8.135, 18.019], [8.968, 9.43, 17.672], [6.953, 4.881, 19.814], [3.005, 10.1, 21.662], [6.718, 1.334, 19.85], [1.754, 10.093, 23.247], [1.754, 6.591, 23.24], [7.005, 6.592, 23.248], [4.225, 4.786, 19.937], [2.894, 3.243, 19.532], [4.42, 8.345, 22.143], [5.492, 1.444, 18.07], [3.048, 8.345, 23.613], [8.136, 10.266, 19.577], [7.974, 6.713, 19.518], [5.168, 5.161, 16.21], [7.001, 3.092, 23.245], [4.166, 3.064, 17.921], [7.935, 3.03, 19.632], [0.289, 4.802, 18.318], [0.605, 1.344, 23.673], [6.697, 6.52, 17.941], [3.048, 4.842, 23.611], [9.668, 1.343, 22.146], [3.118, 10.04, 19.492], [5.857, 8.346, 23.673], [5.53, 3.092, 21.855], [4.673, 0.82, 16.206], [9.323, 1.4, 19.969], [1.67, 4.927, 19.902], [5.354, 9.765, 15.052], [3.007, 6.594, 21.657], [1.204, 8.978, 13.653], [5.533, 6.594, 21.859], [4.416, 1.342, 22.145], [0.607, 4.846, 23.671], [1.529, 6.392, 17.74], [8.256, 10.093, 21.662], [7.003, 10.093, 23.245], [9.666, 4.843, 22.146], [8.298, 8.343, 23.619], [5.559, 4.803, 18.203], [0.607, 8.34, 23.672], [2.756, 6.625, 19.556], [0.136, 8.201, 18.145], [6.94, 8.515, 19.459], [6.774, 3.152, 17.931], [9.463, 8.462, 20.006], [4.192, 8.182, 19.973], [8.255, 6.593, 21.663], [0.283, 6.592, 21.851], [5.856, 4.843, 23.67], [3.834, 5.456, 13.946], [9.508, 6.56, 18.209], [4.419, 4.843, 22.141], [5.854, 1.342, 23.672], [3.001, 3.088, 21.658], [3.047, 1.344, 23.621], [4.107, 6.484, 18.075], [8.252, 3.096, 21.661], [1.697, 8.409, 19.415], [5.534, 10.094, 21.852], [9.482, 4.5, 19.846], [5.684, 3.182, 13.805], [2.41, 1.75, 16.421], [7.775, 9.849, 17.107], [0.331, 2.291, 15.431], [1.965, 0.564, 14.547], [0.768, 8.636, 16.285], [1.509, 3.17, 18.057], [3.309, 4.202, 13.752], [1.894, 10.164, 13.554], [1.144, 2.32, 13.28], [7.416, 0.563, 17.62], [4.331, 8.272, 16.191], [4.32, 9.456, 13.332], [3.272, 6.398, 16.013], [6.022, 5.221, 14.308], [10.297, 3.517, 15.514], [4.856, 10.042, 18.462], [0.131, 5.739, 12.195], [9.903, 4.219, 16.583]]}, "structure_after_r2SCAN": {"cell_angstrom": [10.5, 10.5, 29.0], "elements": "O O O Si O O Si Si O O O O O O Si O O Si Si O O O Si O O Si Si Si Si O O O Si Si O O O O O O O O O Si O Si O O O O O O Si Si Si O Si O Si O Si O O Si O Si Si O O O O O O O Hf O O O Hf O O O Hf O O O O Hf Hf Hf O Hf Hf Hf O Hf Hf O Hf O Hf Hf O O O Hf Hf O O O O O Hf O O O Hf O O O Hf Hf O Hf O Hf Hf O O O O O O O O O Hf O O O O O O O O O Y B O O O O B B Y O O O Y Y B O O O", "tags": "00101011101100111000011000001111010101111000110011001100011111110000110021212221121112122211212111211121221221111212221222212111111222112222121211111111111111111111", "positions_angstrom": [[1.993, 1.491, 8.921], [4.124, 2.274, 7.524], [2.286, 0.212, 12.158], [9.264, 4.665, 6.0], [8.894, 8.837, 9.934], [5.684, 2.677, 5.493], [4.992, 9.051, 9.351], [3.615, 4.572, 11.04], [8.23, 0.831, 10.324], [8.797, 4.752, 7.554], [7.954, 8.542, 12.285], [0.711, 5.604, 9.508], [2.145, 7.383, 7.984], [10.11, 0.345, 8.676], [5.96, 6.077, 9.768], [9.119, 8.556, 14.544], [3.422, 3.573, 9.793], [0.971, 0.713, 7.914], [4.201, 2.12, 5.918], [4.209, 0.537, 5.556], [8.827, 8.846, 6.01], [3.159, 3.684, 12.367], [8.729, 10.288, 9.235], [0.707, 1.694, 6.631], [6.186, 9.282, 5.989], [2.077, 8.446, 6.752], [9.853, 7.606, 6.319], [4.667, 9.713, 6.377], [6.038, 1.837, 12.928], [2.548, 3.624, 14.636], [7.207, 6.78, 10.541], [6.593, 4.903, 8.836], [0.854, 7.152, 8.949], [10.038, 5.702, 13.636], [7.365, 2.613, 7.624], [5.084, 5.27, 10.925], [4.688, 10.034, 7.966], [3.92, 9.575, 10.461], [0.479, 6.72, 14.495], [0.979, 7.76, 10.468], [6.439, 0.6, 13.903], [10.065, 7.369, 7.946], [2.804, 2.816, 5.345], [7.881, 3.848, 8.541], [4.846, 1.202, 11.92], [8.574, 2.216, 11.086], [1.689, 9.894, 7.356], [1.978, 3.761, 7.622], [8.475, 6.199, 13.629], [5.088, 7.366, 9.114], [3.549, 8.567, 6.076], [7.71, 10.076, 8.013], [3.905, 10.36, 11.905], [1.098, 6.186, 10.981], [2.926, 2.761, 8.491], [8.186, 3.61, 5.327], [1.425, 3.113, 6.237], [6.381, 9.272, 10.183], [7.93, 7.806, 13.71], [9.979, 2.244, 11.845], [7.59, 8.341, 10.741], [10.152, 4.182, 14.15], [7.305, 2.406, 12.061], [0.23, 8.363, 14.684], [9.304, 6.249, 5.583], [7.235, 2.443, 6.001], [7.643, 9.903, 6.402], [7.726, 0.898, 5.711], [8.541, 3.384, 9.917], [2.638, 5.842, 11.211], [0.268, 4.088, 5.666], [0.856, 7.983, 5.768], [8.259, 4.869, 23.418], [6.789, 9.1, 16.35], [1.714, 3.116, 23.042], [2.059, 0.44, 17.952], [8.256, 1.369, 23.413], [0.243, 10.117, 21.656], [9.629, 8.366, 21.943], [3.9, 1.463, 19.795], [6.431, 7.628, 14.205], [0.241, 3.118, 21.654], [5.388, 8.152, 17.854], [8.949, 9.457, 17.48], [6.922, 4.892, 19.617], [2.966, 10.124, 21.458], [6.701, 1.358, 19.643], [1.715, 10.117, 23.044], [1.715, 6.615, 23.038], [6.966, 6.616, 23.046], [4.188, 4.797, 19.745], [2.858, 3.264, 19.336], [4.381, 8.369, 21.94], [5.465, 1.463, 17.849], [3.009, 8.369, 23.41], [8.106, 10.295, 19.373], [7.954, 6.734, 19.317], [5.155, 5.181, 16.036], [6.962, 3.116, 23.042], [4.128, 3.073, 17.729], [7.914, 3.048, 19.424], [0.259, 4.851, 18.14], [0.566, 1.368, 23.47], [6.663, 6.54, 17.766], [3.01, 4.866, 23.408], [9.629, 1.367, 21.942], [3.098, 10.076, 19.306], [5.818, 8.37, 23.47], [5.491, 3.116, 21.652], [4.62, 0.826, 16.037], [9.307, 1.421, 19.768], [1.636, 4.96, 19.714], [5.316, 9.762, 14.9], [2.968, 6.618, 21.454], [1.094, 9.055, 13.489], [5.494, 6.618, 21.656], [4.376, 1.366, 21.942], [0.568, 4.87, 23.468], [1.49, 6.442, 17.552], [8.217, 10.117, 21.459], [6.964, 10.117, 23.042], [9.627, 4.867, 21.943], [8.26, 8.367, 23.416], [5.529, 4.814, 18.023], [0.568, 8.364, 23.469], [2.723, 6.652, 19.365], [0.116, 8.239, 17.972], [6.923, 8.54, 19.272], [6.738, 3.167, 17.733], [9.439, 8.482, 19.807], [4.169, 8.196, 19.77], [8.216, 6.617, 21.46], [0.244, 6.616, 21.648], [5.817, 4.867, 23.467], [3.817, 5.5, 13.807], [9.48, 6.601, 18.001], [4.38, 4.867, 21.938], [5.815, 1.366, 23.469], [2.962, 3.112, 21.455], [3.008, 1.368, 23.418], [4.079, 6.486, 17.891], [8.213, 3.12, 21.458], [1.681, 8.442, 19.238], [5.496, 10.118, 21.65], [9.447, 4.549, 19.659], [5.567, 3.194, 13.674], [2.358, 1.784, 16.279], [7.754, 9.872, 16.918], [0.272, 2.31, 15.322], [1.904, 0.618, 14.4], [0.771, 8.723, 16.129], [1.484, 3.235, 17.852], [3.254, 4.257, 13.676], [1.816, 10.225, 13.4], [1.099, 2.394, 13.194], [7.396, 0.596, 17.408], [4.285, 8.293, 16.046], [4.24, 9.475, 13.222], [3.242, 6.412, 15.848], [6.004, 5.226, 14.147], [10.191, 3.51, 15.435], [4.833, 10.068, 18.284], [0.125, 5.677, 12.137], [9.736, 4.165, 16.514]]}, "run_times": ["melt and quench of 2 cells with the learned potential PET-MAD, 64 runs (164 atoms): 2,114 to 5,485 s each on 4 vCPUs (AMD EPYC, Intel Xeon).", "r²SCAN relaxation, 128 runs (164 atoms): 118 to 1,173 s each on 16 vCPUs (AMD EPYC, Intel Xeon).", "HSE06 single point, 4 runs (164 atoms): 602 to 1,145 s each on 16 vCPUs (Intel Xeon)."]}